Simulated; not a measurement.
{"material": "amorphous Si₅₆H₃₄C₁₀ at 2.097 g/cm³", "nominal_atomic_percent": {"C": 10.0, "H": 34.0, "Si": 56.0}, "how_its_cells_were_made": "Learned potentials (NEPs) cooled 6 melts of about 130 atoms (starting temperature 2800 to 3200 K) at 6.1 to 28 K/ps, at the stated density. Of several coolings of each, the amorphous one of lowest energy was annealed by the learned potential PET-MAD. The amorphous ones were 6 from NEP89. VASP, in r²SCAN+rVV10 without spin, then relaxed each glass's atoms at 0 K. Springs hindered gas molecules from forming while it was hot. The density is an input. So fast a quench leaves far more dangling bonds than a real film has, and the composition may really crystallise or unmix.", "caution": "Some of these results are doubtful; see the notes after them.", "remarks": ["Some of these results are doubtful; see the notes after them."], "cell": "Number 3 of 6. One cell's values scatter about the glass's.", "atoms_in_the_cell": {"C": 13, "H": 44, "Si": 73}, "structure": {"method": "A learned potential's quench, last relaxed in r²SCAN+rVV10 by our DFT code.", "cubic_cell_side_angstrom": 12.124, "positions_angstrom": {"C": [[8.19, 0.34, 11.9], [6.52, 6.64, 2.29], [8.83, 4.37, 0.83], [8.58, 3.42, 10.69], [6.0, 9.89, 12.09], [7.57, 3.72, 3.97], [6.48, 7.03, 10.98], [6.87, 0.11, 4.47], [5.65, 5.45, 1.94], [8.23, 3.27, 5.25], [9.23, 4.53, 11.5], [7.21, 9.49, 2.72], [5.0, 8.93, 0.69]], "H": [[7.37, 6.67, 1.62], [5.85, 0.48, 1.51], [6.97, 4.61, 4.15], [7.03, 9.56, 0.1], [7.78, 11.63, 4.53], [9.38, 5.01, 1.51], [7.59, 9.11, 5.88], [6.91, 2.95, 3.57], [8.92, 7.3, 1.6], [8.93, 5.51, 11.12], [7.84, 11.65, 0.41], [6.76, 0.45, 3.44], [7.52, 3.32, 10.96], [6.78, 6.6, 6.68], [6.98, 10.54, 2.6], [7.4, 0.62, 11.2], [5.42, 3.2, 5.32], [9.06, 2.47, 10.91], [8.49, 2.21, 5.21], [6.18, 1.74, 6.9], [8.3, 3.97, 3.21], [8.64, 3.6, 9.62], [8.55, 1.59, 2.76], [7.6, 1.88, 8.8], [8.99, 3.33, 1.15], [8.02, 9.25, 2.03], [10.31, 4.47, 11.37], [7.59, 9.33, 3.73], [5.6, 5.3, 0.87], [9.16, 3.81, 5.41], [6.98, 0.98, 5.11], [6.84, 2.63, 1.36], [7.6, 3.43, 6.13], [7.23, 7.28, 11.73], [6.96, 6.53, 3.29], [6.56, 4.12, 8.89], [8.41, 1.19, 0.41], [6.59, 5.97, 10.73], [4.84, 4.91, 10.36], [7.77, 4.58, 0.95], [6.04, 4.53, 2.37], [4.62, 5.57, 2.31], [7.96, 6.05, 5.09], [5.94, 10.9, 0.39]], "Si": [[11.38, 1.97, 1.04], [3.08, 9.88, 7.34], [9.99, 1.22, 2.8], [5.26, 0.08, 9.46], [11.16, 10.68, 0.22], [2.28, 9.36, 4.05], [5.57, 1.9, 1.14], [3.03, 6.08, 0.2], [8.79, 11.89, 7.25], [10.68, 6.9, 8.82], [5.32, 11.28, 4.93], [1.49, 1.17, 7.9], [1.85, 3.96, 9.69], [2.36, 7.55, 8.44], [5.77, 7.37, 7.46], [3.86, 11.0, 3.04], [3.46, 3.97, 8.03], [4.3, 8.16, 4.24], [0.6, 12.12, 3.75], [0.24, 8.06, 7.54], [9.58, 10.68, 9.07], [10.11, 10.55, 5.79], [11.08, 9.44, 2.11], [2.61, 2.67, 6.25], [12.08, 11.71, 6.97], [11.37, 1.66, 4.64], [1.45, 0.57, 11.49], [8.91, 8.63, 6.4], [1.38, 9.42, 1.93], [2.81, 0.82, 3.56], [5.75, 8.36, 2.36], [11.43, 1.37, 10.88], [5.75, 10.03, 10.18], [10.42, 1.32, 6.75], [3.48, 10.08, 0.92], [2.44, 10.56, 10.93], [8.96, 8.49, 8.75], [11.81, 10.1, 8.61], [1.79, 6.18, 10.34], [3.78, 6.15, 7.25], [0.25, 4.03, 1.56], [1.78, 11.02, 5.63], [3.73, 8.84, 9.96], [10.83, 6.55, 4.28], [11.9, 7.16, 10.83], [9.38, 5.21, 7.88], [3.57, 0.45, 5.83], [10.51, 11.12, 3.57], [10.27, 7.31, 2.18], [4.75, 7.49, 11.62], [4.16, 3.67, 4.68], [3.81, 5.97, 4.93], [0.41, 3.43, 5.65], [1.67, 7.11, 1.79], [0.53, 12.1, 1.38], [5.26, 3.75, 9.5], [10.93, 3.52, 7.4], [0.33, 9.52, 10.81], [0.07, 2.68, 9.11], [1.72, 6.34, 4.04], [11.81, 6.23, 0.85], [9.74, 11.88, 11.02], [3.82, 2.69, 2.56], [2.54, 3.88, 1.0], [5.06, 9.26, 6.2], [9.18, 6.39, 5.86], [0.09, 4.73, 3.8], [6.8, 8.08, 9.43], [2.73, 2.49, 11.27], [0.42, 7.99, 5.15], [6.85, 0.91, 7.94], [4.97, 1.91, 10.95], [3.07, 11.72, 8.81]]}}, "density": {"method": "It's an input.", "g_per_cm3": 2.1}, "pressure": {"method": "The static pressure at that density, in r²SCAN+rVV10 by our DFT code.", "known_error": "It was within 1.5 GPa of VASP's in 19 films. It depends on the quench, and isn't a prediction of a deposited film's stress.", "gpa": 2.9}, "thermal_conductivity": {"method": "Calculated by the harmonic theory of Allen and Feldman, in r²SCAN+rVV10 without spin, by our plane-wave PAW DFT code. That relaxed the cell's atoms again at its volume, to 0.003 eV/Å, and found its force constants by perturbation theory, at 500 eV and the k-point (¼, ¼, ¼). They were interpolated to 4×4×4 wavevectors. The long-ranged forces of the Born charges are left out in this cell, where the filled and empty levels at that k-point, which may be a defect's, lie within 0.5 eV, and the levels there are smeared by 0.05 eV. A mode's diffusivity sums its couplings to the others by the heat flux, and we gave that sum's delta function a Gaussian's standard deviation of 1.1 meV, which is four spacings of the lower half of the modes. The modes have Bose–Einstein statistics, and the structure is frozen at every temperature. Anharmonicity, the long free paths of sound waves, any electrons' heat and a film's interfaces are left out.", "known_error": "It failed its check, and can read far too low. For 17 films of silicon nitride, silicon and carbon at room temperature, it gave a median 0.7 of the measured value, and 0.4 to 1.0 for eight in ten. It told them apart no better than one constant does. Hydrogenated silicon came out at a third of the measured value, and a bulk diamond-like carbon at under a tenth. Three carbon films read 0.8 to 1.5 at room temperature, and 0.4 to 0.9 at 100 K.", "at_300_k_w_per_m_k": 0.535, "along_x_y_and_z_at_300_k_w_per_m_k": [0.417, 0.553, 0.634], "by_temperature_w_per_m_k": {"100 K": 0.335, "150 K": 0.429, "200 K": 0.483, "250 K": 0.515, "300 K": 0.535, "400 K": 0.558, "500 K": 0.569, "600 K": 0.576}}, "notes_on_the_results": {"caution": ["Some or all of this glass's cells have partly unmixed, into domains about as wide as a cell. So the values can depend on the cell's size, and needn't be a uniform glass's."], "remarks": ["The cells together hold free molecules, which a real film might lose: 2 C2H6, 2 C3H8, 6 CH4."]}, "run_times": ["r²SCAN+rVV10 relaxation, perturbation theory and Allen–Feldman sums in our DFT code (130 atoms): 1,480 s on 16 vCPUs (AMD EPYC)."]}